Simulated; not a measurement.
{"formula": "La4Sn5Si2", "space_group": "P2/m", "property": "Mössbauer parameters", "of": {"nucleus": "119Sn"}, "method": {"name": "r²SCAN", "program": "dft", "known_error": "In our tests its isomer shifts missed 27 measured ones by 0.12 mm/s on average, and its splittings were typically a quarter off, and too large for tin(II)."}, "notes": ["The parameters are for atoms at rest. Velocities are for the γ ray of 23.87 keV. The splitting has the sign of eQVzz, for the excited level's tabulated quadrupole moment Q of −132 mb (Stone, IAEA, INDC(NDS)-0833, 2021). A site's number counts its element's sites in the structure's order.", "The isomer shift is against CaSnO₃ or SnO₂, from the density at the nucleus by a straight line that is fitted to the measured shifts of 27 sites. How well it ranks similar crystals hasn't been tested.", "Spin–orbit coupling is left out, which can move the gradients at and beside Sn. In our tests it moved some heavy elements' by next to nothing, and Bi's in Bi₂Se₃ by over half."], "structure": {"cell": {"a": 7.585, "b": 4.57, "c": 8.931, "beta": 93.38}, "sites": [["La", "2m", 0.2638, 0, 0.6023], ["La", "2m", 0.2799, 0, 0.1395], ["Sn", "1b", 0, 0.5, 0], ["Sn", "2n", 0.0611, 0.5, 0.344], ["Sn", "2n", 0.3695, 0.5, 0.868], ["Si", "2n", 0.4185, 0.5, 0.382]], "relaxed_in": "r²SCAN", "starting_structure": "a calculated one from the Alexandria database"}, "values": {"sites": {"Sn1": {"isomer_shift_mm_per_s": 2.34, "quadrupole_splitting_mm_per_s": -2.38, "Vzz_1e21_V_per_m2": 26.7, "asymmetry": 0.68, "Vzz_axis": "at 34° to its shortest bond (to Sn)"}, "Sn2": {"isomer_shift_mm_per_s": 2.16, "quadrupole_splitting_mm_per_s": 1.48, "Vzz_1e21_V_per_m2": -17.8, "asymmetry": 0.19, "Vzz_axis": "along b"}, "Sn3": {"isomer_shift_mm_per_s": 2.16, "quadrupole_splitting_mm_per_s": 1.61, "Vzz_1e21_V_per_m2": -18.9, "asymmetry": 0.39, "Vzz_axis": "along b"}}, "mean_isomer_shift_mm_per_s": 2.2}, "ground_state": {"method": "r²SCAN", "program": "dft", "energy_above_hull_meV_per_atom": 27, "magnetic_order": "none"}, "notes_on_the_results": {"notes": ["By Löwdin's projections, Sn1's valence shell holds 1.46 s and 2.67 p electrons, of which the p orbital along the axis of Vzz holds 0.68 electrons, and the two across it 0.99 each on average; Sn2's valence shell holds 1.41 s and 2.74 p electrons, of which the p orbital along the axis of Vzz holds 1.09 electrons, and the two across it 0.82 each on average; Sn3's valence shell holds 1.42 s and 2.75 p electrons, of which the p orbital along the axis of Vzz holds 1.10 electrons, and the two across it 0.82 each on average. These counts move charge from anions to cations, so they compare only between sites with like neighbours, and to about 0.03 electron. In our tests such counts followed large changes of a gradient, but not always those of about 10%. In a few test crystals an s electron was worth about +3.6 mm/s of shift, and a p electron −0.4."]}, "run_times": {"this_property": ["r²SCAN single point with electric field gradients, 2 runs (11 atoms): 13 s (280 k-points) and 25 s (588 k-points) on 16 vCPUs (AMD EPYC).", "r²SCAN single point (11 atoms, 280 k-points): 18 s on 16 vCPUs (AMD EPYC).", "Together these used 15 vCPU-minutes."]}}